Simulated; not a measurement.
{"formula": "C6H4BrNO3", "space_group": "P2_1/c", "property": "spin–orbit splittings at the band edges", "method": {"name": "r²SCAN with spin–orbit coupling", "program": "dft", "known_error": "In our tests on 11 semiconductors with no atom heavier than tellurium, r²SCAN's split-off energies were typically 5% under the measured ones (in Carrier and Wei, arXiv:cond-mat/0403409), while its gaps are usually too narrow, and its spin splittings have had only one test against measurement (Sakano et al., arXiv:1205.3005)."}, "notes": ["The bands, and so the gap, were made self-consistent with spin–orbit coupling, with no atom moved.", "The crystal has an inversion, which with time reversal keeps every level twofold, so no band's spins are split.", "Coordinates of k are in the reciprocal axes of the conventional cell."], "caution": "The crystal's structure or ground state is in some doubt; see the notes after the results.", "values": {"r²SCAN_gap_without_the_coupling_eV": 1.68, "r²SCAN_gap_with_the_coupling_eV": 1.68, "valence_top_at": "zone-boundary point k = (0.5, 0, 0)", "conduction_bottom_at": "zone-boundary point k = (0.5, 0, 0)", "valence_spin_splitting_meV": 0, "valence_spin_splitting_coefficient_α_eV_Å": 0, "conduction_spin_splitting_meV": 0, "conduction_spin_splitting_coefficient_α_eV_Å": 0}, "structure": {"cell": {"a": 7.003, "b": 10.728, "c": 9.633, "beta": 106.72}, "sites": [["C", "4e", 0.0532, 0.103, 0.2247], ["C", "4e", 0.0631, 0.512, 0.7883], ["C", "4e", 0.1967, 0.0019, 0.4279], ["C", "4e", 0.2597, 0.1243, 0.4413], ["C", "4e", 0.3849, 0.1887, 0.5593], ["C", "4e", 0.4257, 0.188, 0.063], ["H", "4e", 0.018, 0.094, 0.7597], ["H", "4e", 0.2425, 0.5676, 1.0122], ["H", "4e", 0.3742, 0.1214, 0.9763], ["H", "4e", 0.4473, 0.1329, 0.6556], ["O", "4e", 0.1698, 0.1872, 0.3137], ["O", "4e", 0.3712, 0.7007, 0.2021], ["O", "4e", 0.435, 0.5192, 0.3059], ["N", "4e", 0.4539, 0.6345, 0.3079], ["Br", "4e", 0.0926, 0.6592, 0.4555]], "relaxed_in": "r²SCAN+rVV10", "starting_structure": "a measured one from the Crystallography Open Database"}, "ground_state": {"method": "r²SCAN+rVV10", "program": "dft", "energy_above_hull_meV_per_atom": 561, "magnetic_order": "none"}, "notes_on_the_results": {"notes": ["Without the coupling, neither edge is a threefold level that lies clear of the other bands, so no split-off energy is given.", "The remaining notes are on the crystal's structure and ground state.", "Its volume ends 8% smaller than in the measured structure from which it began. The calculation leaves out thermal and zero-point expansion.", "In our tests on crystals of molecules, so narrow a gap in r²SCAN+rVV10 was typically 25 to 40% narrower than HSE06's, which may itself be too narrow."]}, "run_times": {"this_property": ["r²SCAN single point, 2 runs (60 atoms): 14 s (60 k-points) and 16 s (20 k-points) on 16 vCPUs.", "r²SCAN single point with band energies, 3 runs (60 atoms, 20 k-points): from 15 s (bands at 37 k-points) to 28 s (bands at 70 k-points) on 16 vCPUs, summing to 61 s.", "r²SCAN+SOC single point with band energies (60 atoms, 20 k-points, with a search for the band edges over many further k-points): 41 s on 16 vCPUs (AMD EPYC).", "Together these used 35 vCPU-minutes."]}}